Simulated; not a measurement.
{"formula": "AcBeThN3", "space_group": "P2_1/m", "property": "band gap", "method": {"name": "HSE06, without phonons or spin–orbit coupling, but for the values that name the coupling", "program": "dft", "known_error": "In our tests on 150 semiconductors to which it gave 1 to 4 eV, HSE06 missed the measured gap by 0.3 eV on average, and was up to about 1 eV too narrow in ionic ones."}, "notes": ["The change that spin–orbit coupling makes to the gap is from HSE06 made self-consistent with it.", "In our tests on 16 gaps under 4 eV, HSE06 with the coupling was 0.2 eV narrower than measured on average, and it can be 1 eV narrower in an ionic crystal.", "Coordinates of k are in the reciprocal axes of the conventional cell."], "values": {"band_gap_eV": 1.45, "gap_type": "indirect", "valence_top_at": "zone-boundary point k = (0.5, 0.5, 0)", "conduction_bottom_at": "Γ", "least_direct_gap_eV": 1.68, "least_direct_gap_at": "Γ", "band_gap_with_spin_orbit_eV": 1.3, "least_direct_gap_with_spin_orbit_eV": 1.66}, "structure": {"cell": {"a": 7.162, "b": 3.568, "c": 7.674, "beta": 100.86}, "sites": [["Be", "2e", 0.1041, 0.25, 0.0655], ["Ac", "2e", 0.7188, 0.25, 0.1737], ["Th", "2e", 0.6913, 0.25, 0.6549], ["N", "2e", 0.343, 0.25, 0.1273], ["N", "2e", 0.3481, 0.25, 0.5755], ["N", "2e", 0.9923, 0.25, 0.855]], "relaxed_in": "r²SCAN", "starting_structure": "a calculated one from the Alexandria database"}, "ground_state": {"method": "r²SCAN", "program": "dft", "energy_above_hull_meV_per_atom": 17, "band_gap_eV": 0.96, "band_gap_with_spin_orbit_eV": 0.82, "magnetic_order": "none"}, "run_times": {"this_property": ["HSE06 single point with band energies, 2 runs (12 atoms, bands at 2 k-points): 17 s (30 k-points) and 48 s (80 k-points) on 16 vCPUs (Intel Xeon).", "HSE06+SOC single point with band energies (12 atoms, 30 k-points, bands at 2 k-points): 9.1 min on 32 vCPUs (Intel Xeon).", "Together these used 5.1 vCPU-hours."]}}